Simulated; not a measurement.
{"formula": "La4Y3ScSe8", "space_group": "R-3m", "property": "band gap", "method": {"name": "HSE06, without phonons or spin–orbit coupling", "program": "dft", "known_error": "In our tests HSE06 closed several narrow gaps, of up to 0.3 eV, and an optical one of 0.75 eV. A zero can also be false where the real crystal has a lower symmetry."}, "notes": ["The calculation keeps the crystal's symmetry, so it could miss a gap that needs orbitals or charges to order, or atoms to pair."], "structure": {"cell": {"a": 8.214, "c": 20.808}, "sites": [["La", "3a", 0, 0, 0], ["La", "9e", 0.5, 0, 0], ["Y", "9d", 0.5, 0, 0.5], ["Sc", "3b", 0, 0, 0.5], ["Se", "6c", 0, 0, 0.2433], ["Se", "18h", 0.1629, 0.8371, 0.575]], "relaxed_in": "r²SCAN+rVV10", "starting_structure": "a calculated one from the Alexandria database"}, "values": {"band_gap_eV": 0.0}, "ground_state": {"method": "r²SCAN+rVV10", "program": "dft", "energy_above_hull_meV_per_atom": 15, "band_gap_eV": 0.0, "magnetic_order": "none"}, "run_times": {"this_property": ["HSE06 single point with band energies (16 atoms, 50 k-points, bands at 11 k-points): 68 s on 16 vCPUs (AMD EPYC)."]}}